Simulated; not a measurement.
{"formula": "SrV3(BO3)4", "space_group": "P1", "property": "magnetic ordering temperature, exchange couplings and magnons", "method": {"name": "r²SCAN+U (U = 1 eV on V) fit to collinear orders' energies, with a classical Monte Carlo", "program": "The DFT code and UppASD 6.0.2", "known_error": "On oxides and fluorides with a U it was mostly too low, and came within a quarter of the measured ordering temperature for 7 of 9 in our first test but only 1 of 11 in a second, where it gave 0.1 to 2 times the measured one, and it was far too high for a ferromagnetic iodide."}, "notes": ["The couplings are from the energies of collinear orders, with the relaxed crystal held. 25 runs were made, in cells of up to 40 atoms. The k-meshes have 48 to 100 points.", "The Curie–Weiss temperature is much rougher than an ordering temperature, and can have the wrong sign where couplings compete.", "A coupling's neighbours are the number of such pairs that an atom of its first site has, on average.", "With a U the couplings and magnons may still be too strong. Classical spins order too low, which can hide that in the temperature.", "An element's sites are numbered as they come in the structure.", "The remaining notes are on the crystal's structure and ground state.", "In our tests on oxides, the gap in r²SCAN with a U missed measured ones by 0.5 eV on average, and was about as often too wide as too narrow.", "r²SCAN+U can choose the wrong magnetic order, or give one to a crystal that really has none.", "With a U, an order of the d orbitals can distort a crystal far more than it really does."], "caution": "Some of these results are doubtful; see the notes after them.", "values": {"curie_temperature_K": 88, "mean_field_temperature_K": 215, "curie_weiss_temperature_K": 188, "model_keeps_the_order": true, "magnon_bandwidth_meV": 151, "spin_wave_stiffness_meV_Å2": 81, "exchange_stiffness_pJ_per_m": 0.8, "mean_spins_with_what_they_induce_μB": {"V1": 1.8, "V2": 1.4, "V3": 1.8}, "chief_couplings": [{"pair": "V2–V3", "distance_Å": 3.13, "neighbours": 1, "J_meV": 8.4}, {"pair": "V2–V3", "distance_Å": 4.45, "neighbours": 1, "J_meV": 7.3}, {"pair": "V2–V3", "distance_Å": 4.85, "neighbours": 1, "J_meV": 9.7}, {"pair": "V2–V3", "distance_Å": 4.92, "neighbours": 1, "J_meV": 4.3}, {"pair": "V2–V3", "distance_Å": 5.45, "neighbours": 1, "J_meV": -4.8}, {"pair": "V1–V2", "distance_Å": 3.13, "neighbours": 1, "J_meV": 40.8}, {"pair": "V1–V2", "distance_Å": 4.52, "neighbours": 1, "J_meV": 6.1}, {"pair": "V1–V3", "distance_Å": 3.19, "neighbours": 1, "J_meV": 6.3}, {"pair": "V1–V3", "distance_Å": 4.44, "neighbours": 1, "J_meV": 4.5}, {"pair": "V1–V1", "distance_Å": 6.04, "neighbours": 2, "J_meV": -3.3}]}, "structure": {"cell": {"a": 6.04, "b": 6.106, "c": 6.133, "alpha": 103.89, "beta": 104.14, "gamma": 103.39}, "sites": [["Sr", "1a", 0, 0, 0], ["V", "1a", 0.4442, 0.9957, 0.5535], ["V", "1a", 0.5565, 0.4377, 0.9946], ["V", "1a", 0.9946, 0.544, 0.443], ["B", "1a", 0.0586, 0.4969, 0.938], ["B", "1a", 0.5, 0.9352, 0.0574], ["B", "1a", 0.5017, 0.4968, 0.503], ["B", "1a", 0.9418, 0.0525, 0.4983], ["O", "1a", 0.0278, 0.6155, 0.7806], ["O", "1a", 0.0888, 0.9073, 0.494], ["O", "1a", 0.2336, 0.3874, 0.9733], ["O", "1a", 0.3524, 0.6342, 0.4968], ["O", "1a", 0.3898, 0.9741, 0.2243], ["O", "1a", 0.5, 0.0802, 0.9104], ["O", "1a", 0.5034, 0.3525, 0.6486], ["O", "1a", 0.6143, 0.7681, 0.0246], ["O", "1a", 0.649, 0.4967, 0.3612], ["O", "1a", 0.7759, 0.0187, 0.6116], ["O", "1a", 0.9058, 0.4814, 0.0757], ["O", "1a", 0.9709, 0.2189, 0.3859]], "relaxed_in": "r²SCAN+U (U = 1 eV on V)", "starting_structure": "a calculated one from the Alexandria database"}, "ground_state": {"method": "r²SCAN+U", "program": "dft", "energy_above_hull_meV_per_atom": 43, "magnetic_order": "ferromagnetic"}, "notes_on_the_results": {"notes": ["They are fitted to E = −Σ J e·e over pairs of unit vectors, so a positive J favours parallel spins. There are 16 couplings, out to 6.0 Å, which take in those of longer bonds. Of the couplings, 6 are too small to tell from none, and taken as none. The fit misses the energies by 1.1 meV per spin, where those energies span 50 meV per spin. So large a misfit could hide weak couplings that matter, so the results are rough.", "All of one atom's couplings add up to: V1 +51.2, V2 +71.9, V3 +35.7 meV.", "In the model this order is stable against every small turn, so no spiral, canting or other order lies lower.", "The magnons are from linear spin-wave theory without anisotropy. Their stiffness is the geometric mean of three principal values that run from 46 to 190 meV Å².", "With the same couplings, quantum spins that all had one S would have mean-field and Curie–Weiss temperatures (S + 1)/S times as large as these classical ones. But the model's moments differ in size, and if the real spins do too, no such factor holds.", "The remaining notes are on the crystal's structure and ground state.", "The crystal's relaxation began in space group R32 with 20 atoms in the primitive cell, and didn't keep that symmetry."]}, "run_times": {"this_property": ["r²SCAN+U single point, 25 runs (spin-polarised): from 27 s (20 atoms, 100 k-points) to 2.3 min (40 atoms, 48 k-points) on 16 vCPUs (AMD EPYC), summing to 28 min.", "UppASD, classical Heisenberg Monte Carlo temperature scan with the model's ground state and spin waves (3 spins and 10 couplings per cell, supercells of some thousands of spins): 19 s on 16 vCPUs (AMD EPYC).", "Together these used 7.5 vCPU-hours."]}}